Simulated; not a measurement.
{"formula": "CuRh3O6", "space_group": "Cmmm", "property": "plasma frequency and Fermi velocity", "method": {"name": "r²SCAN+U (U = 3 eV on Cu)", "program": "The DFT code and BoltzTraP2 26.3.1", "known_error": "In our tests on 28 metals, its plasma frequencies missed the measured ones by 13% in the median and were mostly too high, most of all in the magnets Fe and FeSn, at 1.7 and 2.6 times the measured."}, "notes": ["BoltzTraP2 interpolated the bands from 3415 irreducible k-points. The sums over the Fermi surface are at 300 K, without spin–orbit coupling. The plasma frequency is Drude's, unscreened. All electrons are taken to have one mean free path λ, which isn't calculated. Correlations that make electrons heavier are left out.", "These figures depend on the U, and this method can leave a real Mott insulator metallic.", "These are the figures of the magnetic order that is given, and can change much with that order.", "The remaining notes are on the crystal's structure and ground state.", "r²SCAN+U can choose the wrong magnetic order, or give one to a crystal that really has none."], "caution": "The crystal's structure or ground state is in some doubt; see the notes after the results.", "structure": {"cell": {"a": 7.229, "b": 9.929, "c": 3.031}, "sites": [["Cu", "2a", 0, 0, 0], ["Rh", "2b", 0.5, 0, 0], ["Rh", "4f", 0.25, 0.25, 0.5], ["O", "4j", 0, 0.1409, 0.5], ["O", "8p", 0.1823, 0.3633, 0]], "relaxed_in": "r²SCAN+U (U = 3 eV on Cu)", "starting_structure": "a calculated one from the Open Quantum Materials Database"}, "values": {"plasma_frequency_eV": 2.14, "rms_fermi_velocity_1e5_m_per_s": 2.1, "resistivity_times_mean_free_path_1e-16_ohm_m2": 29.2, "lowest_plasma_frequency_eV": 0.78, "highest_plasma_frequency_eV": 3.44, "resistivity_times_mean_free_path_along_best_axis_1e-16_ohm_m2": 13.1, "resistivity_times_mean_free_path_along_worst_axis_1e-16_ohm_m2": 113}, "ground_state": {"method": "r²SCAN+U", "program": "dft", "energy_above_hull_meV_per_atom": 71, "magnetic_order": "antiferromagnetic", "kind_of_order_is_decided_in_this_method": false}, "notes_on_the_results": {"notes": ["The plasma frequency is 3.44 eV along c, 1.13 along b and 0.78 along a, with a root mean square of 2.14. On their own k-mesh, these sums have 0.43 states per eV and atom at the Fermi level.", "The resistivity times λ is 13.1 × 10⁻¹⁶ Ω m² along c, 58.1 along b and 113 along a, with a harmonic mean of 29.2.", "The remaining notes are on the crystal's structure and ground state.", "The magnetic order is undecided, since the lowest states are too close to rank with confidence.", "The crystal comes out as a metal with its U, which suits insulators: a U favours moments, and an order of charges or orbitals that would open a gap can be missed."]}, "run_times": {"this_property": ["r²SCAN+U single point with band energies, 19 runs (20 atoms, 384 k-points, spin-polarised): from 30 s (bands at 72 k-points) to 1.8 min (bands at 427 k-points) on 16 vCPUs (AMD EPYC), summing to 23 min.", "BoltzTraP2, band interpolation and Boltzmann transport, 4 runs (20 atoms, 20 bands): from 6 s (72 irreducible k-points) to 14 s (1,269 irreducible k-points) on 4 vCPUs (AMD EPYC), summing to 33 s.", "BoltzTraP2, band interpolation and Boltzmann transport (20 atoms, 20 bands, 3,415 irreducible k-points): 62 s on 32 vCPUs (AMD EPYC).", "Together these used 6.8 vCPU-hours."]}}